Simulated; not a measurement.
{"formula": "NiPt2O6", "space_group": "P-31m", "property": "surface energy and work function", "of": {"face": "(0 0 0 1)", "termination": "half a plane of Ni, with 3 O at 1.04 Å beneath it as cut"}, "method": {"name": "r²SCAN on a slab", "program": "dft", "known_error": "In our r²SCAN tests on four faces of Fe and Ni, work functions were 0.25 to 1.0 eV too low, and Fe's mean surface energy matched measurement; other magnets' are untested."}, "notes": ["The slab was started in the crystal's magnetic order, and no other was tried at the face.", "The surface stress is rough: in our test on one face of a metal, it went from 0.8 to 1.9 N/m with the mesh and the thickness.", "The moments are sizes, for each element's outermost atoms, however deep those lie. Each is within a sphere whose radius is about 0.4 of its atom's shortest bond, so a change in that bond at the face changes the value by that alone.", "The cut leaves half of one plane on each side, and a face that ends in a whole plane can have very different values.", "The cut breaks 13.2 Ni–O (2.04 Å) bonds per nm², for the two new faces together.", "The slab's atoms weren't shaken in DFT, so any distortion that orders the orbitals at the face may have been missed. In our tests with a U on six faces whose ions have a choice of orbitals, shaking lowered two surface energies, by 12 and 23%.", "The slab is bare and stoichiometric. A learned potential (PET-OMat) chose its cut and starting positions, from which r²SCAN relaxed it. A reconstruction may have been missed, and no other thickness was tried.", "The values leave out spin–orbit coupling.", "The remaining notes are on the crystal's structure and ground state.", "Without a U, r²SCAN can turn an insulating oxide or halide with moments into a metal.", "r²SCAN can give a metal moments that are too large, or that the real one lacks, and can choose the wrong order."], "caution": "Some of these results are doubtful; see the notes after them.", "values": {"surface_energy_J_per_m2": 0.7, "work_function_eV": 6.5, "tensile_surface_stress_averaged_over_directions_N_per_m": -1.2, "outer_atoms_move_out_from_slab_middle_A": {"Ni": -0.57}, "moment_within_spheres_of_topmost_atoms_μB": {"Ni": 1.49}, "their_moment_within_spheres_in_the_crystal_μB": {"Ni": 1.75}}, "structure": {"cell": {"a": 5.123, "c": 4.172}, "sites": [["Ni", "1a", 0, 0, 0], ["Pt", "2d", "1/3", "2/3", 0.5], ["O", "6k", 0.3435, 0, 0.2492]], "relaxed_in": "r²SCAN", "starting_structure": "a calculated one from the Alexandria database", "slab": {"atoms": 54, "thickness_A": 12.5, "surface_cell": {"a": 5.12, "b": 8.87, "gamma": 90.0}}}, "ground_state": {"method": "r²SCAN", "program": "dft", "energy_above_hull_meV_per_atom": 114, "magnetic_order": "ferromagnetic"}, "notes_on_the_results": {"notes": ["In r²SCAN+U (U = 2.4 eV on Ni) the crystal is a metal. Here it's relaxed and cut without the U, which our slabs keep only for closed shells, or for magnets with a clear gap. The slab's d or f electrons may still have settled in other orbitals than the crystal's, which isn't checked directly.", "Another cut of this face gives 0.74 J/m², as the mean of its two sides.", "The remaining notes are on the crystal's structure and ground state.", "The Ni ions lie on a symmetry axis and, by a rough count from the net moment, may have their d level partly filled. Uniform strains that split it led to no clearly lower state, but no run started from a Jahn–Teller distortion that alternates from ion to ion. So r²SCAN could have missed a gap that needs such a distortion, or an order of the orbitals or charges."]}, "run_times": {"this_property": ["The learned potential PET-OMat, first guess at the structure, which DFT may not use (9 atoms): 10 s on 4 vCPUs (AMD EPYC).", "The learned potential PET-OMat, screening and relaxations of candidate slabs, 3 runs (at most 96 atoms): from 70 s (1 face) to 3.5 min (12 faces) on 16 vCPUs (Intel Xeon), summing to 6.0 min.", "r²SCAN relaxation in a fixed cell, 4 runs (spin-polarised, cell with vacuum): from 35 s (27 atoms, 64 k-points, 5 steps) to 3.4 min (54 atoms, 36 k-points, 8 steps) on 16 vCPUs (AMD EPYC), summing to 7.8 min.", "r²SCAN single point, 8 runs (spin-polarised): from 16 s (9 atoms, 1,936 k-points) to 3.8 min (54 atoms, 78 k-points, cell with vacuum) on 16 vCPUs (AMD EPYC), summing to 12 min.", "Together these used 6.9 vCPU-hours.", "These runs were for 4 cuts of its faces together."]}}